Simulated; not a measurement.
{"formula": "Nb3Se5Cl7", "space_group": "P2_1/m", "property": "a calculation that gave no result", "of": "the gap in a hybrid that is tuned to an exact condition in this crystal", "method": {"name": "an optimally tuned hybrid, starting from the crystal as relaxed in r²SCAN+rVV10", "program": "Our DFT code; Quantum ESPRESSO 7.5 and the patched development version 8.0dev_s227 for the tuning; Wannier90 4.0.3", "in_general": "It is a PBE-based variant of Wing et al.'s hybrid (arXiv:2012.03278). Exact exchange has a share 1/ε∞ at long range. At short range it is tuned until removing an electron from a valence Wannier function costs its level's depth. Elements beyond Ni bring spin–orbit coupling. On 16 simple solids' measured cells, ours missed measured gaps by 0.13 eV on average, 0.4 at worst, allowing for omitted zero-point motion. Quantum ESPRESSO gives the energies, Wannier90 the function, pydefect the images' term and our DFT code the bands. Our own scripts find the share and the function's level and spread, and take spin–orbit coupling and off-mesh edges from a simpler hybrid."}, "notes": ["Its times may leave out other runs that it had begun."], "structure": {"cell": {"a": 7.62, "b": 12.661, "c": 8.093, "beta": 106.88}, "sites": [["Nb", "2e", 0.0958, 0.25, 0.018], ["Nb", "4f", 0.4769, 0.1096, 0.4405], ["Se", "2e", 0.0719, 0.25, 0.7322], ["Se", "4f", 0.2112, 0.5298, 0.3728], ["Se", "4f", 0.3131, 0.026, 0.6548], ["Cl", "2e", 0.2103, 0.25, 0.3713], ["Cl", "2e", 0.5547, 0.25, 0.6833], ["Cl", "2e", 0.6754, 0.25, 0.3525], ["Cl", "4f", 0.1078, 0.6171, 0.9613], ["Cl", "4f", 0.3526, 0.1169, 0.0984]], "relaxed_in": "r²SCAN+rVV10", "starting_structure": "a measured one from the Crystallography Open Database"}, "notes_on_the_results": {"notes": ["The electrons did not reach self-consistency in the tuning's supercell."]}, "run_times": {"this_calculation": ["Our DFT code, r²SCAN DFPT permittivity and Born charges with their ground state (30 atoms, 32 k-points, further k-points of its own for the field's response): 53 s on 16 vCPUs (AMD EPYC)."]}}